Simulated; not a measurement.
{"material": "amorphous Sr₀.₈Ta₀.₂O₁.₁₁N₀.₁₂ on Si", "family": "amorphous insulators on silicon, germanium and other cubic channels", "design": {"channel": "Si", "host": "Sr", "guest": "Ta", "share": 0.2, "nitrogen": 0.1}, "what": "one periodic stack of amorphous Sr₀.₈Ta₀.₂O₁.₁₁N₀.₁₂ and Si(001), with two interfaces", "formula": "Sr40Ta10N8O69Si88", "method": "A stack is periodic, with two abrupt interfaces on Si(001), and has no native oxide, interlayer, hydrogen or fixed charge. The insulator has just enough extra anions to take the electrons of the faces' cut bonds. The insulator was melted and quenched between the faces by the learned potential PET-MAD, with every mass set to 25 u, under restraints that keep the channel whole, its back bonds free of anions, the anions apart and the film unpolarised. Then r²SCAN relaxed it for up to about eight steps at one k-point, with the channel's inner planes held, and lined up the two sides by the potentials at their atoms. The insulator's edges are medians over 6 cells of the glass alone, which PET-MAD quenched and r²SCAN relaxed. They are from PBE0 with 1/ε∞ of exact exchange, in one snapshot of PET-MAD's zero-point and 300 K vibrations. The channel's edges are HSE06's at r²SCAN's lattice, with the valence edge raised as spin–orbit coupling raises r²SCAN's. The code is our DFT code, but for the channel's lattice and spin–orbit shift and the glass's ε∞, which are VASP's.", "check_against_measurements": {"summary": "This method failed its check, against internal photoemission from one group on 12 channels and photoemission from seven groups on silicon. Between channels, a change in the insulator's conduction edge over the channel's valence edge was 0.68 eV off (root mean square), where 0.5 was allowed and predicting no change gives 0.70. A change of insulator was 0.69 eV off for electrons, against 0.64, and 0.87 for holes, against 0.92. Without silica, both were about twice as far off as predicting no change. Against internal photoemission, the conduction edges of insulators other than silica lay 0.5 eV too low on silicon, on average, and 0.5 eV too high on germanium. Barriers for holes were 0.7 eV too high on average, and Al₂O₃'s and HfO₂'s on silicon 0.9 to 2.3 eV too high. Nine of the alloy channels weren't compared, SiGe among them. The channel's gap, which the barrier for electrons subtracts, is unchecked, as are the density, the permittivity and the bonds.", "properties": {}}, "caveats": ["The potential feels no long-range field, and it sets where the ions near the interface end up, and so the interface's dipole. Melting eight pairs again in r²SCAN moved their mean barriers by up to 0.7 eV, and the standard errors leave that out.", "A stack has a gap if r²SCAN gives it over 0.3 eV at its one k-point. The others are averaged in, and the mean is unsound if they are the majority.", "By our own rule, a cell is partly crystallised if its cations' strongest Bragg peak is over half a perfect crystal's. Glassy ones have 0.15 to 0.4 of it, and some lie between.", "The hybrid's gaps of these glasses can miss those of real films by about 2 eV either way. Silica's is 9.9 eV against a measured 8.9 (Afanas'ev and Stesmans, 2000)."], "this_stack": {"electron_barrier_ev": 0.454, "hole_barrier_ev": 2.992, "r2scan_gap_at_one_k_point_ev": 0.486}, "mean_of_all_stacks": {"electron_barrier_ev": 1.188, "hole_barrier_ev": 2.258, "percent_with_a_gap": 70.0}, "partly_crystallised": false, "strongest_bragg_peak_of_the_cations": 0.274, "mean_atom_of_the_channel_faces": {"bonds_to_insulator_anions": 2.062, "bonds_to_insulator_cations": 0.0, "bonds_along_the_face": 0.0, "share_with_under_four_bonds": 0.0}, "largest_force_left_ev_angstrom": 0.115, "quench_ps": 13.8, "structure_from_learned_potential": {"lattice_angstrom": [[10.88, 0.0, 0.0], [0.0, 10.88, 0.0], [0.0, 0.0, 34.025]], "sites_fractional": [["Si", 0.9771, 0.9706, 0.4004], ["Si", 0.2552, 0.2702, 0.3984], ["Si", 0.0157, 0.5168, 0.4022], ["Si", 0.2242, 0.7313, 0.3999], ["Si", 0.504, 0.082, 0.4275], ["Si", 0.7314, 0.2329, 0.4021], ["Si", 0.4736, 0.474, 0.4001], ["Si", 0.7492, 0.7785, 0.3942], ["Si", 0.1174, 0.3778, 0.359], ["Si", 0.3821, 0.1207, 0.3664], ["Si", 0.1208, 0.8716, 0.3593], ["Si", 0.3763, 0.6279, 0.3613], ["Si", 0.6188, 0.3675, 0.3608], ["Si", 0.8745, 0.1239, 0.362], ["Si", 0.6109, 0.8921, 0.3579], ["Si", 0.8687, 0.624, 0.3615], ["Si", 0.9965, 0.2482, 0.3203], ["Si", 0.2535, 0.0002, 0.3225], ["Si", 0.9958, 0.7458, 0.3196], ["Si", 0.2497, 0.5018, 0.3202], ["Si", 0.4955, 0.2442, 0.3207], ["Si", 0.7489, 0.0011, 0.3197], ["Si", 0.5013, 0.7524, 0.32], ["Si", 0.7467, 0.4966, 0.3212], ["Si", 0.125, 0.125, 0.2798], ["Si", 0.375, 0.375, 0.2798], ["Si", 0.125, 0.625, 0.2798], ["Si", 0.375, 0.875, 0.2798], ["Si", 0.625, 0.125, 0.2798], ["Si", 0.875, 0.375, 0.2798], ["Si", 0.625, 0.625, 0.2798], ["Si", 0.875, 0.875, 0.2798], ["Si", 0.0, 0.0, 0.2398], ["Si", 0.25, 0.25, 0.2398], ["Si", 0.0, 0.5, 0.2398], ["Si", 0.25, 0.75, 0.2398], ["Si", 0.5, 0.0, 0.2398], ["Si", 0.75, 0.25, 0.2398], ["Si", 0.5, 0.5, 0.2398], ["Si", 0.75, 0.75, 0.2398], ["Si", 0.125, 0.375, 0.1998], ["Si", 0.375, 0.125, 0.1998], ["Si", 0.125, 0.875, 0.1998], ["Si", 0.375, 0.625, 0.1998], ["Si", 0.625, 0.375, 0.1998], ["Si", 0.875, 0.125, 0.1998], ["Si", 0.625, 0.875, 0.1998], ["Si", 0.875, 0.625, 0.1998], ["Si", 0.0, 0.25, 0.1599], ["Si", 0.25, 0.0, 0.1599], ["Si", 0.0, 0.75, 0.1599], ["Si", 0.25, 0.5, 0.1599], ["Si", 0.5, 0.25, 0.1599], ["Si", 0.75, 0.0, 0.1599], ["Si", 0.5, 0.75, 0.1599], ["Si", 0.75, 0.5, 0.1599], ["Si", 0.125, 0.125, 0.1199], ["Si", 0.375, 0.375, 0.1199], ["Si", 0.125, 0.625, 0.1199], ["Si", 0.375, 0.875, 0.1199], ["Si", 0.625, 0.125, 0.1199], ["Si", 0.875, 0.375, 0.1199], ["Si", 0.625, 0.625, 0.1199], ["Si", 0.875, 0.875, 0.1199], ["Si", 0.9967, 0.0038, 0.08], ["Si", 0.2543, 0.2494, 0.0789], ["Si", 0.0034, 0.4985, 0.0789], ["Si", 0.2521, 0.748, 0.0784], ["Si", 0.5009, 0.9988, 0.0791], ["Si", 0.7497, 0.2503, 0.0794], ["Si", 0.4963, 0.5027, 0.0804], ["Si", 0.7525, 0.748, 0.081], ["Si", 0.1362, 0.3809, 0.0384], ["Si", 0.3827, 0.1254, 0.0376], ["Si", 0.1245, 0.8792, 0.0409], ["Si", 0.3755, 0.6208, 0.0366], ["Si", 0.6205, 0.3767, 0.0421], ["Si", 0.8726, 0.1274, 0.0377], ["Si", 0.6323, 0.8741, 0.0411], ["Si", 0.8737, 0.6227, 0.04], ["Si", 0.0224, 0.2395, 0.0021], ["Si", 0.229, 0.0256, 0.0002], ["Si", 0.9784, 0.7712, 0.0028], ["Si", 0.2818, 0.4682, 0.9914], ["Si", 0.4941, 0.2692, 0.9979], ["Si", 0.768, 0.9779, 0.9978], ["Si", 0.5294, 0.7333, 0.0012], ["Si", 0.7261, 0.5142, 0.0016], ["O", 0.1747, 0.5453, 0.8226], ["N", 0.4445, 0.3473, 0.5513], ["O", 0.451, 0.179, 0.46], ["O", 0.1208, 0.6248, 0.4117], ["Sr", 0.1558, 0.5387, 0.6701], ["O", 0.5777, 0.226, 0.9606], ["N", 0.3365, 0.3989, 0.7669], ["O", 0.4901, 0.9477, 0.4464], ["Sr", 0.95, 0.0775, 0.5632], ["O", 0.6511, 0.115, 0.4211], ["O", 0.5081, 0.1445, 0.7942], ["O", 0.6199, 0.9013, 0.5397], ["O", 0.6284, 0.6247, 0.9856], ["Ta", 0.039, 0.0529, 0.8279], ["Sr", 0.0035, 0.7268, 0.8311], ["Sr", 0.2054, 0.2189, 0.7387], ["Sr", 0.0661, 0.6795, 0.484], ["Sr", 0.2939, 0.632, 0.5678], ["Sr", 0.726, 0.7096, 0.5584], ["Sr", 0.385, 0.3276, 0.6291], ["Sr", 0.5166, 0.59, 0.6607], ["O", 0.7449, 0.2747, 0.7348], ["Sr", 0.0405, 0.9105, 0.9129], ["Ta", 0.4647, 0.9333, 0.5612], ["Sr", 0.7572, 0.5311, 0.4595], ["O", 0.6184, 0.5384, 0.5987], ["O", 0.9758, 0.4775, 0.4464], ["O", 0.4535, 0.829, 0.781], ["Ta", 0.7532, 0.7176, 0.758], ["O", 0.2763, 0.9385, 0.7239], ["Ta", 0.0123, 0.75, 0.6092], ["Ta", 0.0709, 0.1776, 0.6495], ["O", 0.3243, 0.5357, 0.6295], ["Sr", 0.4783, 0.7327, 0.4593], ["N", 0.9174, 0.6845, 0.7512], ["Sr", 0.3245, 0.3937, 0.4822], ["O", 0.0362, 0.7222, 0.9623], ["O", 0.984, 0.2929, 0.9597], ["O", 0.3745, 0.1584, 0.8833], ["Sr", 0.5483, 0.4446, 0.9257], ["O", 0.1269, 0.3983, 0.8881], ["O", 0.7061, 0.426, 0.523], ["Sr", 0.5535, 0.4117, 0.7444], ["O", 0.6887, 0.0546, 0.6827], ["O", 0.495, 0.615, 0.5256], ["Sr", 0.2734, 0.1674, 0.555], ["O", 0.0891, 0.421, 0.7451], ["O", 0.7246, 0.3555, 0.877], ["N", 0.3865, 0.3627, 0.979], ["O", 0.8312, 0.4369, 0.8033], ["O", 0.4551, 0.0621, 0.5967], ["O", 0.39, 0.5108, 0.8759], ["Sr", 0.4991, 0.6804, 0.8376], ["Sr", 0.1925, 0.2087, 0.9194], ["O", 0.7271, 0.8913, 0.7536], ["Sr", 0.3776, 0.998, 0.8341], ["O", 0.1727, 0.5249, 0.5197], ["O", 0.923, 0.2214, 0.6227], ["O", 0.0143, 0.1206, 0.8813], ["Sr", 0.2653, 0.7542, 0.9574], ["Sr", 0.8731, 0.4575, 0.737], ["O", 0.1792, 0.3071, 0.6644], ["O", 0.2634, 0.9807, 0.9558], ["O", 0.4243, 0.8054, 0.5945], ["N", 0.2339, 0.5302, 0.948], ["Sr", 0.8583, 0.077, 0.7388], ["Ta", 0.2156, 0.5159, 0.7686], ["O", 0.339, 0.9707, 0.5259], ["Ta", 0.228, 0.5388, 0.8912], ["Sr", 0.7906, 0.2229, 0.932], ["O", 0.7673, 0.4493, 0.9612], ["Sr", 0.2594, 0.009, 0.4573], ["O", 0.8745, 0.8553, 0.8751], ["Sr", 0.4036, 0.3172, 0.8331], ["Sr", 0.9734, 0.5114, 0.9375], ["O", 0.1623, 0.0808, 0.613], ["Sr", 0.5497, 0.0232, 0.7373], ["Sr", 0.7754, 0.9087, 0.4783], ["O", 0.4869, 0.801, 0.9611], ["O", 0.0093, 0.5792, 0.608], ["Sr", 0.6477, 0.2193, 0.4974], ["O", 0.6882, 0.7321, 0.4352], ["O", 0.7257, 0.6897, 0.8128], ["O", 0.0789, 0.2298, 0.5325], ["O", 0.8702, 0.1224, 0.8149], ["O", 0.2592, 0.7828, 0.4437], ["O", 0.0309, 0.0064, 0.4433], ["O", 0.1505, 0.935, 0.8491], ["Sr", 0.7, 0.2519, 0.8083], ["O", 0.1035, 0.7797, 0.6547], ["O", 0.8567, 0.7026, 0.5056], ["Sr", 0.0117, 0.3556, 0.832], ["O", 0.3536, 0.3836, 0.4092], ["O", 0.8532, 0.8215, 0.6076], ["O", 0.8761, 0.8738, 0.987], ["O", 0.9937, 0.9351, 0.7872], ["O", 0.5515, 0.8938, 0.8717], ["O", 0.8269, 0.1008, 0.5085], ["Sr", 0.7173, 0.2545, 0.6639], ["Sr", 0.7339, 0.9311, 0.8297], ["N", 0.0451, 0.0907, 0.6955], ["N", 0.478, 0.8095, 0.6899], ["Ta", 0.5626, 0.4744, 0.5504], ["O", 0.6461, 0.6053, 0.8858], ["O", 0.5881, 0.4619, 0.8176], ["O", 0.1417, 0.1726, 0.8053], ["O", 0.5158, 0.5115, 0.4443], ["O", 0.9026, 0.5514, 0.8696], ["O", 0.5322, 0.3699, 0.6745], ["Ta", 0.3709, 0.7961, 0.7333], ["Sr", 0.0077, 0.4277, 0.5515], ["O", 0.1083, 0.7985, 0.5678], ["Sr", 0.0629, 0.8464, 0.7267], ["Sr", 0.9804, 0.2221, 0.4651], ["Sr", 0.4875, 0.029, 0.9301], ["O", 0.7756, 0.3047, 0.4413], ["O", 0.1221, 0.129, 0.9897], ["Ta", 0.7425, 0.5086, 0.8491], ["Sr", 0.7028, 0.7924, 0.9182], ["Sr", 0.29, 0.9161, 0.6463], ["O", 0.6737, 0.598, 0.7251], ["Sr", 0.6582, 0.8884, 0.6486], ["N", 0.2583, 0.6546, 0.7328], ["O", 0.1983, 0.2322, 0.441], ["O", 0.8637, 0.8716, 0.4106], ["O", 0.1764, 0.7034, 0.89], ["O", 0.7174, 0.0101, 0.9544]]}, "structure_after_r2scan": {"lattice_angstrom": [[10.88, 0.0, 0.0], [0.0, 10.88, 0.0], [0.0, 0.0, 34.025]], "sites_fractional": [["Si", 0.9723, 0.972, 0.3991], ["Si", 0.2535, 0.2737, 0.3958], ["Si", 0.0123, 0.5166, 0.3967], ["Si", 0.2244, 0.7292, 0.3973], ["Si", 0.4908, 0.0888, 0.4304], ["Si", 0.7264, 0.2328, 0.4025], ["Si", 0.4708, 0.477, 0.3998], ["Si", 0.742, 0.7828, 0.3933], ["Si", 0.1157, 0.3783, 0.3559], ["Si", 0.3814, 0.127, 0.367], ["Si", 0.1205, 0.8751, 0.3588], ["Si", 0.3776, 0.6291, 0.3597], ["Si", 0.617, 0.3695, 0.3611], ["Si", 0.8682, 0.1237, 0.3616], ["Si", 0.6008, 0.8997, 0.3585], ["Si", 0.8619, 0.6283, 0.3603], ["Si", 0.9937, 0.2454, 0.3195], ["Si", 0.2553, 0.0029, 0.3225], ["Si", 0.9957, 0.7468, 0.3193], ["Si", 0.251, 0.5025, 0.3191], ["Si", 0.496, 0.2447, 0.3206], ["Si", 0.7459, 0.9972, 0.3193], ["Si", 0.5043, 0.7537, 0.3194], ["Si", 0.7455, 0.496, 0.3205], ["Si", 0.125, 0.125, 0.2798], ["Si", 0.375, 0.375, 0.2798], ["Si", 0.125, 0.625, 0.2798], ["Si", 0.375, 0.875, 0.2798], ["Si", 0.625, 0.125, 0.2798], ["Si", 0.875, 0.375, 0.2798], ["Si", 0.625, 0.625, 0.2798], ["Si", 0.875, 0.875, 0.2798], ["Si", 0.0, 0.0, 0.2398], ["Si", 0.25, 0.25, 0.2398], ["Si", 0.0, 0.5, 0.2398], ["Si", 0.25, 0.75, 0.2398], ["Si", 0.5, 0.0, 0.2398], ["Si", 0.75, 0.25, 0.2398], ["Si", 0.5, 0.5, 0.2398], ["Si", 0.75, 0.75, 0.2398], ["Si", 0.125, 0.375, 0.1998], ["Si", 0.375, 0.125, 0.1998], ["Si", 0.125, 0.875, 0.1998], ["Si", 0.375, 0.625, 0.1998], ["Si", 0.625, 0.375, 0.1998], ["Si", 0.875, 0.125, 0.1998], ["Si", 0.625, 0.875, 0.1998], ["Si", 0.875, 0.625, 0.1998], ["Si", 0.0, 0.25, 0.1599], ["Si", 0.25, 0.0, 0.1599], ["Si", 0.0, 0.75, 0.1599], ["Si", 0.25, 0.5, 0.1599], ["Si", 0.5, 0.25, 0.1599], ["Si", 0.75, 0.0, 0.1599], ["Si", 0.5, 0.75, 0.1599], ["Si", 0.75, 0.5, 0.1599], ["Si", 0.125, 0.125, 0.1199], ["Si", 0.375, 0.375, 0.1199], ["Si", 0.125, 0.625, 0.1199], ["Si", 0.375, 0.875, 0.1199], ["Si", 0.625, 0.125, 0.1199], ["Si", 0.875, 0.375, 0.1199], ["Si", 0.625, 0.625, 0.1199], ["Si", 0.875, 0.875, 0.1199], ["Si", 0.9966, 0.0043, 0.0799], ["Si", 0.2537, 0.2506, 0.0788], ["Si", 0.0035, 0.4992, 0.0791], ["Si", 0.2518, 0.7485, 0.0784], ["Si", 0.5002, 0.9992, 0.0793], ["Si", 0.749, 0.2512, 0.0796], ["Si", 0.4973, 0.5023, 0.0806], ["Si", 0.752, 0.7491, 0.081], ["Si", 0.136, 0.3835, 0.0382], ["Si", 0.3836, 0.1273, 0.0376], ["Si", 0.1247, 0.8805, 0.0406], ["Si", 0.3774, 0.6219, 0.037], ["Si", 0.6204, 0.3768, 0.0418], ["Si", 0.8725, 0.1295, 0.038], ["Si", 0.6316, 0.876, 0.0412], ["Si", 0.8761, 0.6255, 0.0402], ["Si", 0.0228, 0.2409, 0.0023], ["Si", 0.2292, 0.0284, 0.0005], ["Si", 0.9774, 0.7757, 0.0022], ["Si", 0.2826, 0.4721, 0.9919], ["Si", 0.4916, 0.2722, 0.9971], ["Si", 0.7673, 0.9809, 0.9988], ["Si", 0.5313, 0.7348, 0.001], ["Si", 0.7287, 0.5167, 0.0027], ["O", 0.178, 0.5554, 0.8243], ["N", 0.4558, 0.3336, 0.5519], ["O", 0.4436, 0.1715, 0.4687], ["O", 0.1199, 0.6216, 0.4061], ["Sr", 0.166, 0.552, 0.6732], ["O", 0.5747, 0.2319, 0.9592], ["N", 0.3429, 0.4042, 0.7704], ["O", 0.4716, 0.9496, 0.4441], ["Sr", 0.9826, 0.0651, 0.5587], ["O", 0.6383, 0.1251, 0.4244], ["O", 0.5206, 0.1487, 0.797], ["O", 0.6418, 0.8384, 0.5355], ["O", 0.6293, 0.6247, 0.9858], ["Ta", 0.038, 0.0576, 0.8268], ["Sr", 0.0056, 0.7337, 0.8312], ["Sr", 0.2127, 0.2324, 0.7387], ["Sr", 0.0727, 0.65, 0.4781], ["Sr", 0.2764, 0.6466, 0.5654], ["Sr", 0.7759, 0.6742, 0.5604], ["Sr", 0.3774, 0.3259, 0.6267], ["Sr", 0.5051, 0.6023, 0.6517], ["O", 0.7465, 0.2929, 0.7334], ["Sr", 0.0568, 0.9191, 0.9115], ["Ta", 0.4921, 0.8782, 0.5595], ["Sr", 0.7578, 0.5324, 0.4554], ["O", 0.6256, 0.5311, 0.5965], ["O", 0.9776, 0.4724, 0.4411], ["O", 0.4768, 0.8374, 0.7811], ["Ta", 0.7725, 0.7288, 0.7566], ["O", 0.2992, 0.9512, 0.725], ["Ta", 0.0243, 0.7673, 0.6146], ["Ta", 0.0962, 0.1827, 0.6484], ["O", 0.3142, 0.5329, 0.6243], ["Sr", 0.4759, 0.7371, 0.4622], ["N", 0.9353, 0.6946, 0.7468], ["Sr", 0.3234, 0.3804, 0.483], ["O", 0.034, 0.7293, 0.9609], ["O", 0.9852, 0.2946, 0.9597], ["O", 0.3761, 0.1627, 0.8831], ["Sr", 0.5524, 0.4622, 0.9289], ["O", 0.1334, 0.4083, 0.8893], ["O", 0.6963, 0.4425, 0.5193], ["Sr", 0.5536, 0.4397, 0.7425], ["O", 0.6784, 0.0737, 0.6824], ["O", 0.464, 0.6062, 0.5266], ["Sr", 0.3308, 0.1335, 0.5459], ["O", 0.1021, 0.435, 0.7432], ["O", 0.7319, 0.3647, 0.8765], ["N", 0.3817, 0.3628, 0.9781], ["O", 0.8459, 0.4503, 0.8045], ["O", 0.4917, 0.0267, 0.5852], ["O", 0.3965, 0.5195, 0.8773], ["Sr", 0.5085, 0.6899, 0.8389], ["Sr", 0.2032, 0.2229, 0.9223], ["O", 0.7383, 0.8963, 0.7424], ["Sr", 0.3838, 0.0036, 0.8353], ["O", 0.1751, 0.5113, 0.5204], ["O", 0.9672, 0.226, 0.6133], ["O", 0.0291, 0.1315, 0.8792], ["Sr", 0.2649, 0.7584, 0.9617], ["Sr", 0.8851, 0.4676, 0.7378], ["O", 0.1772, 0.3233, 0.6672], ["O", 0.2664, 0.9851, 0.9559], ["O", 0.4407, 0.7755, 0.6002], ["N", 0.2368, 0.5383, 0.9486], ["Sr", 0.8633, 0.0931, 0.7377], ["Ta", 0.2241, 0.5239, 0.771], ["O", 0.3621, 0.8973, 0.5247], ["Ta", 0.2337, 0.55, 0.892], ["Sr", 0.7869, 0.23, 0.9345], ["O", 0.7704, 0.4526, 0.9619], ["Sr", 0.2463, 0.9957, 0.4552], ["O", 0.8843, 0.877, 0.8736], ["Sr", 0.4184, 0.3256, 0.8356], ["Sr", 0.9783, 0.5152, 0.9399], ["O", 0.2281, 0.1117, 0.6189], ["Sr", 0.5478, 0.0393, 0.7379], ["Sr", 0.7941, 0.8965, 0.4796], ["O", 0.488, 0.8, 0.9605], ["O", 0.0312, 0.5998, 0.6039], ["Sr", 0.6587, 0.2227, 0.4981], ["O", 0.6859, 0.7375, 0.4354], ["O", 0.7477, 0.7072, 0.8119], ["O", 0.1247, 0.2054, 0.5286], ["O", 0.87, 0.1342, 0.8147], ["O", 0.2557, 0.772, 0.4424], ["O", 0.0219, 0.0059, 0.443], ["O", 0.1532, 0.9371, 0.8443], ["Sr", 0.7061, 0.2692, 0.8062], ["O", 0.125, 0.7871, 0.6587], ["O", 0.8761, 0.6987, 0.5022], ["Sr", 0.0133, 0.3518, 0.8365], ["O", 0.3516, 0.3854, 0.4097], ["O", 0.8588, 0.812, 0.6174], ["O", 0.8729, 0.876, 0.9866], ["O", 0.9811, 0.9424, 0.7863], ["O", 0.5608, 0.9011, 0.8721], ["O", 0.8383, 0.102, 0.5104], ["Sr", 0.7059, 0.2707, 0.6632], ["Sr", 0.7368, 0.943, 0.8284], ["N", 0.0512, 0.0934, 0.6931], ["N", 0.4862, 0.8067, 0.6902], ["Ta", 0.5543, 0.476, 0.5491], ["O", 0.6545, 0.6164, 0.8859], ["O", 0.6001, 0.4798, 0.8167], ["O", 0.1333, 0.1765, 0.8011], ["O", 0.5167, 0.515, 0.4434], ["O", 0.9088, 0.5635, 0.8722], ["O", 0.5214, 0.3813, 0.6741], ["Ta", 0.387, 0.8027, 0.7348], ["Sr", 0.0576, 0.3911, 0.562], ["O", 0.0987, 0.8511, 0.5744], ["Sr", 0.0808, 0.866, 0.7284], ["Sr", 0.9871, 0.2252, 0.4633], ["Sr", 0.4893, 0.0303, 0.9316], ["O", 0.7795, 0.3033, 0.4411], ["O", 0.1225, 0.1311, 0.9894], ["Ta", 0.7521, 0.5183, 0.8503], ["Sr", 0.7175, 0.8042, 0.9182], ["Sr", 0.3237, 0.9204, 0.6462], ["O", 0.6926, 0.6107, 0.7245], ["Sr", 0.6991, 0.8738, 0.6675], ["N", 0.2754, 0.6613, 0.7362], ["O", 0.1969, 0.2264, 0.4374], ["O", 0.86, 0.8725, 0.4087], ["O", 0.187, 0.716, 0.8913], ["O", 0.7155, 0.016, 0.9555]]}, "definitions": "The barrier for holes is the channel's valence edge less the insulator's, and that for electrons is the insulator's conduction edge less the channel's. By our own rule, the glass's valence edge passes over one filled level for every 20 anions, which in oxides usually puts it 0.2 to 0.7 eV under the highest, and with nitrogen can put it further. Its conduction edge passes over up to as many empty levels that are spread over fewer than ten atoms.", "run_times": ["r²SCAN and HSE06 on the channel's crystal in our DFT code (8 atoms): 26 s on 16 vCPUs (Intel Xeon).", "melt, quench and vibrations of the glass with PET-MAD, 6 runs (101 atoms): 1,513 to 2,271 s each on 4 vCPUs (AMD EPYC).", "r²SCAN relaxation of the glass in our DFT code, 6 runs (101 atoms): 267 to 800 s each on 16 vCPUs (AMD EPYC, Intel Xeon).", "levels of the glass in our DFT code, once with HSE06 and twice with dielectric-dependent PBE0, 6 runs (101 atoms): 280 to 465 s each on 16 vCPUs (AMD EPYC, Intel Xeon).", "melt and quench of the insulator on the channel with PET-MAD, 10 runs (215 atoms): 377 to 1,113 s each on 16 vCPUs (AMD EPYC, Intel Xeon).", "r²SCAN relaxation of the stack in our DFT code, 10 runs (215 atoms): 126 to 241 s each on 16 vCPUs (AMD EPYC, Intel Xeon)."]}